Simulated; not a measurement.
{"material": "amorphous GeO₂", "defect": "interstitial H", "method": "These results are calculated by density functional theory, in the hybrid HSE06 unless a key names another functional. The film is modelled by 6 periodic cells, with no surface, which were chosen from 11 for a low energy and a wide gap. First the learned potential PET-MAD-S 1.6 quenched them from the melt at about 60 K/ps, with springs to keep hot anions from pairing. r²SCAN then aged each by keeping whichever of over 100 local disturbances lowered it, and r²SCAN+rVV10 relaxed it to zero stress. Plain r²SCAN then relaxed its atoms once more. Each site is a random hollow of a cell. The film only relaxes about the defect, and isn't melted or annealed with it, so an impurity that was there during growth may be bonded otherwise. The search can move the defect by a bond or more, and to another place at each charge. Our plane-wave PAW DFT code relaxed each charge at fixed volume and spin, first in r²SCAN (500 eV) from distorted starts and from the neighbouring charges' structures, and then in HSE06 (450 eV) from the best of those, at the k-point (¼, ¼, ¼), with Γ too for the band edges. Spin–orbit coupling and zero-point motion are left out. Charged cells have Kumagai and Oba's correction, and vertical levels that of Gake et al., both in our own code, with the film's dielectric constants from perturbation theory in r²SCAN, at Γ in one to three of its cells.", "known_error": "In our tests, mostly on vacancies, H and main-group guests in oxides and nitrides, a site's thermodynamic level in HSE06 moved by 0.05 eV in VASP at the same structures (root mean square), by 0.2 in a cell four times as large, and by 0.2 with 60% more starts, which moved a mean of six sites by 0.1. Most hardly moved, and a few by 1 eV or more. Those starts moved HSE06's vertical levels by 0.4 eV, and formation energies in both HSE06 and r²SCAN by 0.2, apart from two sites in Si₃N₄. Where we compared them, HSE06's gaps of such cells lay from about 1.5 eV under measured ones (SiO₂ and AlN) to about 1 over (Nb₂O₅), so whether a level near an edge is in a real film's gap isn't settled.", "check_against_measurements": "In HSE06, eleven vertical levels in amorphous oxides were 0.9 eV from measured absorption, photoemission and detrapping energies (root mean square), which misses our bar of 0.6, though an absorption also has the attraction that these leave out. The error in a change was 1.2 eV, against 2.1 for predicting none. HSE06's thermodynamic levels in two silicate glasses failed against redox potentials in melts: under 80% of pairs were in order, and changes were worse than predicting none. A melt compensates each charge and these cells don't, and the errors follow the defect's charge, by about 1 eV for each unit.", "definitions": "A level is the Fermi level at which two relaxed charges are equal in energy, whatever barrier lies between them. A vertical level keeps the atoms of its first charge, and has no attraction between electron and hole. Each method's edges are its own highest filled and lowest empty levels of the same cell with nothing added. They can be tail states, and they and the film's own traps can lie on the miscoordinated atoms that a fast quench leaves. U is the level at which a charge gains an electron less that at which it loses one. It is given only at sites where every carrier is on or beside the defect, so its mean needn't be the difference of the mean levels. A carrier counts as spread if under about half of it lies in a sphere of 15 atoms' volume. So small a cell can't hold a shallow, hydrogen-like state. A state with no unpaired electron is spin-restricted. Each method has its own state of each charge, which is the lowest that it found, except that one with a spread carrier has to be 0.7 eV lower to count, and one with a carrier trapped elsewhere 0.5 eV. Charges that weren't tried can be lower, as the film itself can trap further carriers. A bond is any contact within 0.45 Å of the covalent radii's sum that no third atom bridges at over 80°. Formation energies have the Fermi level at the method's own valence edge, and exchange atoms with H₂ molecules. They leave out what the glass itself gained, where undoing the defect shows a gain. An atom's spin or share is that in its Voronoi cell.", "charges_tried": ["+1", "0", "−1"], "site": "6 of 6", "place_angstrom": [4.77, 0.26, 4.15], "the_host_cells_atoms_by_number_of_bonds_in_r2scan": {"Ge": {"4": 36}, "O": {"2": 72}}, "structure_before_relaxing_made_from_the_r2scan_host": {"lattice_angstrom": [[12.216, -0.336, -0.375], [-0.352, 12.298, 0.174], [-0.378, 0.186, 11.481]], "positions_angstrom": {"Ge1": [4.86, 0.44, 0.19], "Ge2": [6.83, 8.52, 10.1], "Ge3": [-0.54, 3.35, 10.43], "Ge4": [0.73, 9.36, 10.86], "Ge5": [4.32, 2.21, 8.97], "Ge6": [9.07, 8.0, 1.31], "Ge7": [1.39, 0.42, 5.83], "Ge8": [5.92, 10.61, 8.27], "Ge9": [1.84, 3.31, 5.37], "Ge10": [2.24, 6.26, 4.77], "Ge11": [1.4, 2.48, 8.1], "Ge12": [11.34, 9.26, 7.46], "Ge13": [0.03, 0.58, 3.05], "Ge14": [2.13, 7.08, 8.0], "Ge15": [7.05, 9.04, 5.98], "Ge16": [1.27, 8.75, 3.51], "Ge17": [6.58, 1.39, 7.22], "Ge18": [6.08, 2.75, 1.65], "Ge19": [10.29, 5.98, 3.48], "Ge20": [3.29, 4.46, 1.14], "Ge21": [4.14, 5.23, 9.86], "Ge22": [1.81, 9.72, 6.42], "Ge23": [4.03, 10.02, 10.54], "Ge24": [-0.35, 6.58, 10.3], "Ge25": [3.63, 7.49, 2.4], "Ge26": [1.88, 1.79, 1.03], "Ge27": [6.91, 4.95, 11.27], "Ge28": [7.38, 5.02, 2.96], "Ge29": [11.21, 3.07, 3.67], "Ge30": [9.01, 1.97, 5.55], "Ge31": [6.43, 7.96, 3.19], "Ge32": [9.42, 6.96, 6.29], "Ge33": [11.46, 10.01, 1.29], "Ge34": [9.22, 1.82, 8.48], "Ge35": [9.28, 11.52, 6.87], "Ge36": [8.71, 6.24, 9.04], "O37": [11.63, 1.87, 2.5], "O38": [2.03, 3.4, 1.7], "O39": [2.29, 3.55, 7.04], "O40": [2.88, 4.55, 10.86], "O41": [0.54, 10.41, 0.48], "O42": [0.18, 3.42, 8.85], "O43": [-0.02, 9.72, 9.33], "O44": [9.75, 2.62, 7.01], "O45": [10.88, 11.55, 1.84], "O46": [1.59, 0.6, 2.27], "O47": [3.52, 6.52, 8.88], "O48": [2.37, 8.69, 2.14], "O49": [0.56, 1.89, -0.12], "O50": [5.15, 1.23, 10.16], "O51": [9.58, 0.33, 5.34], "O52": [1.99, 6.26, 6.47], "O53": [7.41, 7.42, 8.84], "O54": [8.11, 7.6, -0.08], "O55": [2.33, 1.67, 4.97], "O56": [-0.35, 4.98, 11.04], "O57": [7.47, 2.04, 8.59], "O58": [10.27, 6.95, 2.03], "O59": [6.99, 3.31, 3.04], "O60": [6.51, 3.29, 11.62], "O61": [4.78, 3.91, 1.82], "O62": [9.41, 0.08, 8.22], "O63": [2.63, 1.84, 9.15], "O64": [5.15, 8.23, 2.01], "O65": [6.4, 11.95, 7.29], "O66": [4.89, 1.72, 7.39], "O67": [8.73, 5.37, 3.98], "O68": [9.08, 5.65, 7.42], "O69": [2.01, 11.43, 6.69], "O70": [8.31, 10.18, 6.35], "O71": [6.22, 6.23, 3.46], "O72": [10.04, 9.28, 0.63], "O73": [10.02, 8.15, 7.45], "O74": [4.78, 3.89, 8.95], "O75": [5.81, 9.23, 7.19], "O76": [5.75, 1.04, 1.59], "O77": [2.24, 9.49, 4.76], "O78": [9.56, 2.81, 4.15], "O79": [-0.15, 12.2, 4.83], "O80": [3.34, 1.26, 0.28], "O81": [10.88, 10.87, 7.05], "O82": [10.2, 6.75, 9.81], "O83": [3.65, 7.04, 4.11], "O84": [11.3, 4.65, 2.97], "O85": [0.3, 7.75, 11.42], "O86": [0.6, 6.76, 8.8], "O87": [2.43, 4.57, 4.33], "O88": [7.99, 8.47, 2.6], "O89": [8.1, 4.91, 10.01], "O90": [4.17, 11.19, 11.86], "O91": [10.01, 2.49, 9.87], "O92": [5.13, 8.65, 10.6], "O93": [2.62, 8.74, 7.64], "O94": [0.89, 7.09, 3.99], "O95": [7.26, 2.0, 5.72], "O96": [0.08, 3.34, 5.4], "O97": [2.45, 9.33, 10.61], "O98": [4.36, 10.87, 9.03], "O99": [10.63, 6.73, 5.05], "O100": [-0.19, 9.58, 3.14], "O101": [7.88, 5.41, 1.32], "O102": [7.87, 7.52, 5.71], "O103": [6.14, 9.1, 4.48], "O104": [7.12, 10.16, 9.5], "O105": [0.17, 9.12, 6.52], "O106": [5.48, 5.87, 10.8], "O107": [0.64, 1.18, 7.22], "O108": [3.06, 6.14, 1.46], "H109": [4.77, 0.26, 4.15]}}, "gap_in_hse06_ev": 5.16, "gap_in_r2scan_ev": 3.88, "levels": [{"charges": "+1/0", "above_valence_edge_in_hse06_ev": 4.31, "below_conduction_edge_in_hse06_ev": 0.84, "above_valence_edge_in_r2scan_ev": 3.3, "notes_on_hse06": ["Here the spin changes on the atoms beside the H, and hardly on the H itself."]}, {"charges": "0/−1", "above_valence_edge_in_hse06_ev": 3.94, "below_conduction_edge_in_hse06_ev": 1.22, "above_valence_edge_in_r2scan_ev": 3.02, "notes_on_hse06": ["Here the spin changes on the atoms beside the H, and hardly on the H itself."]}, {"charges": "+1/−1", "above_valence_edge_in_hse06_ev": 4.13, "below_conduction_edge_in_hse06_ev": 1.03, "above_valence_edge_in_r2scan_ev": 3.16}], "vertical_levels": [{"from_charge": "0", "to_charge": "+1", "above_valence_edge_in_hse06_ev": 1.71, "below_conduction_edge_in_hse06_ev": 3.45}, {"from_charge": "0", "to_charge": "−1", "above_valence_edge_in_hse06_ev": 5.51, "below_conduction_edge_in_hse06_ev": -0.35, "notes_on_hse06": ["Here it lies within the conduction band."]}, {"from_charge": "−1", "to_charge": "0", "above_valence_edge_in_hse06_ev": 2.54, "below_conduction_edge_in_hse06_ev": 2.61}], "u_by_charge_in_hse06_ev": {"0": -0.37}, "states_in_hse06": [{"charge": "+1", "unpaired_electrons": 0, "carriers": "on or beside the defect", "lowest_of_the_charges_tried_at_fermi_levels": "below 4.13 eV", "formation_energy_in_hse06_ev": -3.49, "formation_energy_in_r2scan_ev": -2.56, "correction_included_in_hse06_ev": 0.31, "bonds_of_the_added_H": "O at 1.01 Å", "unpaired_electrons_tried_in_either_method": [0], "starts": {"HSE06": 1, "r²SCAN": 25}, "largest_force_ev_per_angstrom": 0.012, "relaxed_positions_of_atoms_that_moved_over_0.15_angstrom": {"Ge23": [3.92, 10.13, 10.57], "O92": [5.2, 8.79, 10.86], "H109": [5.86, -4.04, 0.15]}}, {"charge": "0", "unpaired_electrons": 1, "carriers": "on or beside the defect", "formation_energy_in_hse06_ev": 0.83, "formation_energy_in_r2scan_ev": 0.74, "bonds_of_the_added_H": "O at 0.97 Å", "atoms_with_most_spin": [{"atom": "Ge2", "spin": 0.51, "from_the_added_atom_angstrom": 3.0, "bonds": "O at 1.78, O at 1.78, O at 1.81 Å"}, {"atom": "O104", "spin": 0.16, "from_the_added_atom_angstrom": 3.7, "bonds": "Ge at 1.76, Ge at 1.81 Å"}], "unpaired_electrons_tried_in_either_method": [1], "starts": {"HSE06": 1, "r²SCAN": 43}, "largest_force_ev_per_angstrom": 0.027, "relaxed_positions_of_atoms_that_moved_over_0.15_angstrom": {"Ge2": [6.8, 8.27, 9.99], "Ge4": [0.39, 9.57, 10.78], "Ge23": [3.53, 10.3, 10.46], "Ge33": [11.31, 9.98, 1.44], "Ge36": [8.84, 6.15, 8.96], "O41": [0.35, 10.42, 0.62], "O43": [-0.78, 9.76, 9.52], "O45": [10.81, 11.54, 1.99], "O47": [3.56, 6.63, 9.04], "O52": [2.26, 6.23, 6.49], "O53": [7.65, 7.39, 8.7], "O54": [8.19, 7.46, -0.17], "O68": [9.18, 5.54, 7.34], "O72": [9.89, 9.31, 0.75], "O73": [9.96, 8.09, 7.31], "O80": [3.35, 1.52, 0.33], "O81": [10.85, 10.82, 6.82], "O82": [10.33, 6.67, 9.71], "O85": [0.47, 7.87, 11.24], "O90": [3.86, 11.33, 11.84], "O92": [4.08, 8.7, 10.89], "O97": [1.84, 10.24, 10.09], "O104": [6.95, 10.04, 9.66], "O105": [0.29, 9.05, 6.8], "H109": [4.58, -4.43, -1.45]}}, {"charge": "−1", "unpaired_electrons": 0, "lowest_of_the_charges_tried_at_fermi_levels": "above 4.13 eV", "formation_energy_in_hse06_ev": 4.77, "formation_energy_in_r2scan_ev": 3.76, "correction_included_in_hse06_ev": 0.27, "bonds_of_the_added_H": "O at 0.98 Å", "unpaired_electrons_tried_in_either_method": [0], "starts": {"HSE06": 1, "r²SCAN": 22}, "largest_force_ev_per_angstrom": 0.032, "relaxed_positions_of_atoms_that_moved_over_0.15_angstrom": {"Ge2": [6.69, 8.28, 10.07], "Ge4": [0.38, 9.6, 10.78], "Ge6": [9.03, 7.87, 1.25], "Ge8": [5.96, 10.49, 8.4], "Ge12": [11.17, 9.29, 7.45], "Ge14": [2.28, 7.08, 7.97], "Ge23": [3.5, 10.21, 10.52], "Ge24": [-0.22, 6.62, 10.23], "Ge33": [11.28, 10.0, 1.45], "O41": [0.31, 10.44, 0.62], "O43": [-0.79, 9.8, 9.52], "O45": [10.8, 11.58, 2.0], "O47": [3.69, 6.48, 8.78], "O53": [7.52, 7.34, 8.73], "O54": [8.37, 7.39, -0.26], "O70": [8.21, 10.21, 6.2], "O72": [9.84, 9.35, 0.82], "O73": [9.88, 8.18, 7.3], "O80": [3.34, 1.48, 0.32], "O81": [10.82, 10.85, 6.81], "O82": [10.34, 6.7, 9.64], "O85": [0.42, 7.9, 11.25], "O86": [0.78, 6.7, 8.78], "O88": [7.95, 8.25, 2.57], "O90": [3.86, 11.28, 11.89], "O92": [3.64, 8.56, 11.03], "O97": [1.81, 10.35, 10.12], "O104": [7.21, 10.02, 9.5], "O105": [0.25, 9.07, 6.81], "H109": [5.3, -4.22, -0.76]}}]}